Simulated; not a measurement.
{"formula": "NiAuZn2", "space_group": "I4/mmm", "property": "Bader charges", "method": {"name": "r²SCAN, with Bader's analysis of the density", "program": "our DFT code", "known_error": "In our tests on over 100 crystals, our DFT code's and VASP's mean charges of an element differed by 0.01 e in the median, and by about 0.3 e at most, in perchlorates, where our DFT code's match a calculation with all the electrons."}, "notes": ["A Bader charge is not an oxidation state: in a salt it's usually smaller, and in an alloy it also counts how the atoms share the space.", "Our own script averages the atoms' charges, and gives any maximum of the density on a bond between two like atoms of a non-metal or metalloid to those atoms.", "Electrons between the atoms, as in an electride, count as an atom's unless the density has a maximum there.", "The values leave out spin–orbit coupling."], "values": {"mean_charges_e": {"Ni": -0.03, "Au": -0.82, "Zn": 0.42}, "mean_basin_volumes_Å3": {"Ni": 12.3, "Au": 19.1, "Zn": 11.4}}, "structure": {"cell": {"a": 3.832, "c": 7.389}, "sites": [["Ni", "2a", 0, 0, 0], ["Au", "2b", 0, 0, 0.5], ["Zn", "4d", 0, 0.5, 0.25]], "relaxed_in": "r²SCAN", "starting_structure": "a calculated one from the Alexandria database"}, "ground_state": {"method": "r²SCAN", "program": "our DFT code", "energy_above_hull_meV_per_atom": 36, "magnetic_order": "none"}, "run_times": {"this_property": ["Our DFT code, r²SCAN single point with Bader charges (4 atoms, 3,888 k-points): 20 s on 4 vCPUs (AMD EPYC)."]}}